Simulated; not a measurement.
{"property": "binding of a point defect to a dislocation", "host": "AlN", "host_structure": "wurtzite", "dislocation": "perfect basal screw dislocation", "burgers_vector": "1/3⟨11-20⟩, 3.11 Å long", "line": "⟨11-20⟩", "form": "shuffle set, in the middle of a six-membered ring (rings as seen along the line)", "defect": "Zn in place of Al", "series": ["Substitutes for Al, and its vacancy, at the perfect basal screw dislocation (shuffle set) in AlN, by defect", "Zn in place of Al at the dislocations of AlN, by dislocation"], "definition": "The defect's energy in the perfect crystal less that at its best place found at the core, each over the same cell without it, so that a positive value means attraction. The defect is defined by the atoms added and removed, and may take any shape. The main value has the Fermi level at the middle of each method's own gap, and on each side the charge that HSE06 makes stable there, among those found. The cores' own bands keep their filling.", "cell": "A periodic cell of 576 atoms, 12.4 Å long along the line, has two straight dislocations of opposite sign. Each lies 15 Å from the nearest other, and the cell was strained to cancel its mean stress, except along the line. They were begun undissociated, and the cell is too small for widely split partials. One dislocation takes the defect.", "method": "Plane-wave PAW DFT in our DFT code, at 0 K, with no vibrations or spin–orbit coupling. Every run has a cutoff of 330 eV (the middle of its fade, and below the program's default for many elements) and Gaussian smearing of 0.01 eV. r²SCAN relaxed the structures, at its own lattice. The values in HSE06 and a dielectric-dependent r²SCAN hybrid (23.6% exact exchange, which is 1/ε∞ in r²SCAN) are single points on those. Each supercell's energy follows our DFT code's search for lower electronic states, magnetic ones included. The reference is a perfect supercell of 576 atoms with the same length along the line. Forces are under 0.02 eV/Å, at the k-point (¼, ¼, ¼). Charged cells have Kumagai and Oba's correction, with r²SCAN's static permittivity (a mean of 8.2), and the two cells are aligned by the potential at the atoms farthest from the cores. A charge counts only where our own test finds its carriers bound to the defect, and not spread through the cell or along a core. A carrier that only a hybrid's own relaxation would trap is missed.", "search": "At the core the learned potential PET-MAD made 57 relaxations, from unlike sites and from random leaps. At each charge of the main search another learned potential relaxed 34 starts. DFT relaxed 16 structures: the lowest of those and some sites picked for their strain or bonding, and at other charges its own lowest and some with a bond opened. The perfect crystal was searched likewise, with 4 in DFT.", "known_errors": "This kind of calculation missed its small check against measurements. In Si, r²SCAN binds neutral O 44% and neutral B 90% more strongly than measured, and neutral Au 53% more weakly, though measurements average over sites. A weaker check of sites, mostly against images of nitride alloys, passed with 9 of 10: in eight cases in GaN, AlN and diamond (four from one experiment) r²SCAN puts the solute on the observed side of the core, as its size alone would, and in GaN it picks the dislocation that gathers more Al, but not the one that gathers more Mg. Binding energies in other hosts, and the charge levels, are unchecked. In 15 repeats, a cell with 1.8 times the atoms changed r²SCAN's binding by 0.025 eV (3%) on average, and by up to 0.08 eV (20%) for a charged dopant in GaAs. In 5, a longer line changed it by 0.016 eV (1%) on average. In 29 random cases, two searches from different seeds, one twice as wide and neither with exchanges of atoms, gave main values within 0.05 eV in 25. For a vacancy and an interstitial in SiC they differed by 0.6 and 0.7 eV (19 and 66%). In 6 cases the energy at some charge differed by over 0.1 eV, so the other charges and the levels are less sure. On 67 bindings in 14 semiconductors, r²SCAN in VASP differed by 0.024 eV (2%) on average, and at most by 0.18 eV (43%), for Cu in InP. That leaves out five in which VASP ended in another spin state, and those in which it gave no value. In 58 tests of r²SCAN, PBEsol and RPBE on small cells, these settings gave forces within 0.5% of those at 600 eV with the default cores.", "charge": {"at_the_core": -1, "in_the_perfect_crystal": -1}, "binding_energy_eV": {"r²SCAN": 0.75, "HSE06": 0.73, "dielectric-dependent r²SCAN hybrid": 0.77}, "agreement": "All find attraction. They span 0.04 eV, or 5% of their mean size.", "by_charge": {"+3": {"r²SCAN at the core": "leaves holes in a band", "r²SCAN in the perfect crystal": "not calculated"}, "+1": {"r²SCAN at the core": "4 N at 1.99–2.18 Å, 0.0 μB", "r²SCAN in the perfect crystal": "leaves holes in a band"}, "0": {"r²SCAN at the core": "4 N at 2.03–2.14 Å, 1.0 μB", "r²SCAN in the perfect crystal": "4 N at 1.97–2.11 Å, 1.0 μB", "binding_eV": {"r²SCAN": 1.2, "HSE06": 1.12}}, "−1": {"r²SCAN at the core": "4 N at 2.04–2.19 Å, 0.0 μB", "r²SCAN in the perfect crystal": "4 N at 2.01–2.03 Å, 0.0 μB", "binding_eV": {"r²SCAN": 0.75, "HSE06": 0.73}}}, "charge_levels": {"about": "Transitions between the charges that count, in eV above the perfect crystal's valence edge, so with no shallow, hydrogen-like ones. HSE06 has only the charges that r²SCAN makes stable, or nearly so, in or near its gap, at the core or in the crystal. The core's are given only within the window in which the clean core stays neutral, as judged by the clean array's bands and by opening a bond to trap two carriers, with like trials of one. Here it's narrowed by a deeper trap, which separate runs found by relaxing a guest's charged form without the guest.", "r²SCAN": {"crystal's_gap": 4.91, "in_the_perfect_crystal": {"0/−1": 0.55}, "window": [0.28, 4.6], "at_the_core": {"0/−1": 1.0}, "binding_eV_with_the_Fermi_level_at_the_window's_ends": [1.22, 0.75]}, "HSE06": {"crystal's_gap": 5.59, "in_the_perfect_crystal": {"0/−1": 0.86}, "window": [0.27, 5.17], "at_the_core": {"+1/0": 0.78, "0/−1": 1.26}, "binding_eV_with_the_Fermi_level_at_the_window's_ends": [1.63, 0.73]}}, "by_place": {"about": "r²SCAN's binding at each unlike place that it relaxed, with the charge −1 there and in the perfect crystal.", "columns": ["x from the core's middle (Å)", "y", "the clean site's volume (% over the crystal's)", "nearest atoms", "binding (eV)"], "rows": [[1.0, -0.8, 3.4, "4 N at 2.04–2.19 Å", 0.75], [-0.8, 1.7, 2.7, "4 N at 2.00–2.16 Å", 0.66], [-1.8, -0.8, 0.8, "4 N at 1.98–2.20 Å", 0.56], [1.9, 1.7, -0.3, "4 N at 2.00–2.12 Å", 0.56], [7.3, 6.7, 0.0, "4 N at 2.02–2.03 Å", 0.0, "between the dislocations"]]}, "structures_in_r²SCAN": {"about": "Of the main states. Atoms are given in Å from the guest, with z along the line, and at the core y normal to (0001). The crystal's nearest neighbours are 1.89 Å apart. A Löwdin charge depends on its basis, and suits only a comparison of the two places.", "clean_core": {"period_ang": 3.11, "in_6.21_ang_of_line": {"rings_of_3_4_5_or_7_atoms": {}, "atoms_without_their_four_usual_neighbours": {}}, "shortest_and_longest_bonds_ang": {"Al–N": [1.84, 2.08]}, "least_and_greatest_bond_angle_deg": [91, 133]}, "at_the_core": {"ang_from_the_core's_middle": 1.3, "clean_site's_Voronoi_volume_percent_over_the_crystal's": 3.4, "clean_site's_neighbours": {"N": 4}, "electron's_potential_energy_at_the_clean_site_over_the_far_atoms'_eV": -0.65, "nearest_atoms": "4 N at 2.04–2.19 Å", "ang_off_its_site": 0.03, "host_atoms_that_moved_over_0.3_bonds": 0, "Lowdin_charge_e": 1.5, "moment_added_to_the_cell_muB": 0.0, "charge_correction_eV": 0.12, "atoms": ["Zn 0.00 0.00 0.00", "N 1.01 -0.59 1.67", "N 1.00 -0.64 -1.67", "N -1.85 -0.61 -0.92", "N -0.06 2.06 0.75", "Al -2.72 0.04 0.56", "Al 0.89 2.50 -0.82", "N -1.75 -0.58 2.30", "Al 0.93 -2.44 1.41", "Al 2.70 0.00 -1.36", "N -0.01 -3.06 -0.21", "N -0.07 1.91 -2.42", "Al -0.03 -0.02 -3.10", "Al -1.79 -2.46 -0.63", "Al -0.01 0.00 3.12", "Al 0.93 -2.48 -1.72", "Al 2.72 0.02 1.77", "N -2.79 1.91 -0.02", "Al -1.79 2.53 1.40"]}, "in_the_perfect_crystal": {"nearest_atoms": "4 N at 2.01–2.03 Å", "ang_off_its_site": 0.03, "host_atoms_that_moved_over_0.3_bonds": 0, "Lowdin_charge_e": 1.51, "moment_added_to_the_cell_muB": 0.0, "charge_correction_eV": 0.12, "atoms": ["Zn 0.00 0.00 0.00", "N -0.96 -0.65 1.65", "N -0.96 -0.65 -1.65", "N 1.91 -0.65 0.00", "N 0.00 2.03 0.00", "Al 1.79 2.48 0.00", "Al -0.90 2.48 1.55", "Al -0.90 2.48 -1.55", "Al 1.80 -2.50 0.00", "Al -0.90 -2.50 1.56", "Al -0.90 -2.50 -1.56", "Al -0.01 -0.02 3.10", "Al -0.01 -0.02 -3.10", "Al 2.69 -0.02 -1.55", "Al 2.69 -0.02 1.55", "Al -2.69 -0.02 1.56", "Al -2.69 -0.02 -1.56", "N 0.00 -3.11 0.00"]}}, "run_times": ["r²SCAN relaxation of the host alone in the dipole's cell, with a search for lower electronic states, in our DFT code (576 atoms): 324 s on 16 vCPUs (AMD EPYC).", "a search of a defect's sites and shapes, with the learned potential PET-MAD, 2 runs (576 atoms): 429 to 430 s each on 16 vCPUs (Intel Xeon).", "r²SCAN relaxation of the defect in the dipole's cell, with a search for lower electronic states, in our DFT code, 16 runs (576 atoms): 18 to 150 s each on one H100.", "relaxations with a learned potential, and not DFT, 7 runs (576 atoms): 5 to 13 s each on one shared H100.", "HSE06 single point of the defect in the dipole's cell, with a search for lower electronic states, in our DFT code, 4 runs (576 atoms): 31 to 39 s each on one H100.", "HSE06 single point of the host alone in the dipole's cell, with a search for lower electronic states, in our DFT code (576 atoms): 27 s on one H200.", "r²SCAN relaxation of carriers that the clean core traps, in the dipole's cell, with a search for lower electronic states, in our DFT code, 4 runs (576 atoms): 396 to 1,771 s each on 16 vCPUs (AMD EPYC, Intel Xeon).", "HSE06 single point of carriers that the clean core traps, in the dipole's cell, with a search for lower electronic states, in our DFT code (576 atoms): 1,418 s on 32 vCPUs (AMD EPYC).", "dielectric-dependent r²SCAN hybrid single point of the defect in the dipole's cell, with a search for lower electronic states, in our DFT code (576 atoms): 43 s on one H100.", "dielectric-dependent r²SCAN hybrid single point of the host alone in the dipole's cell, with a search for lower electronic states, in our DFT code (576 atoms): 50 s on one H200.", "r²SCAN relaxation of the host alone in the perfect supercell, with a search for lower electronic states, in our DFT code (576 atoms): 280 s on 16 vCPUs (AMD EPYC).", "r²SCAN relaxation of the defect in the perfect supercell, with a search for lower electronic states, in our DFT code, 4 runs (576 atoms): 19 to 93 s each on one H100.", "HSE06 single point of the defect in the perfect supercell, with a search for lower electronic states, in our DFT code, 2 runs (576 atoms): 31 to 34 s each on one H100.", "HSE06 single point of the host alone in the perfect supercell, with a search for lower electronic states, in our DFT code (576 atoms): 33 s on one H100.", "dielectric-dependent r²SCAN hybrid single point of the defect in the perfect supercell, with a search for lower electronic states, in our DFT code (576 atoms): 41 s on one H100.", "dielectric-dependent r²SCAN hybrid single point of the host alone in the perfect supercell, with a search for lower electronic states, in our DFT code (576 atoms): 37 s on one H200."]}